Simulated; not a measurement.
{"material": "amorphous Nb₆₅Ti₃₅ oxide", "family": "optical oxide films and glasses", "design": {"base": "Ti", "second": "Nb", "second_percent": 65, "third": null, "third_percent": 0, "fourth": null, "fourth_percent": 0}, "nominal_atomic_percent": {"Nb": 19.55, "O": 69.92, "Ti": 10.53}, "method": "One cell of this glass, which learned potentials quenched from the melt and DFT then relaxed. One cell's values scatter about the glass's. Springs kept the hot anions from pairing. So fast a quench leaves more disorder than a real glass has, and the composition may really crystallise or unmix. VASP then calculated the cells in r²SCAN+rVV10 at one k-point, without spin. A cell counts as relaxed if no force is over 0.15 eV/Å. A learned potential proposes how the ions follow a strain or a field, and directions in which it slides are pinned. That can leave one cell's modulus a fifth too high. The moduli are Voigt's averages, an upper bound. Neighbours are counted within 1.32 times the cation's usual distance to its three nearest anions, and their means are over the cations. The mean bond length averages each kind of bond's median. The formation energy is from the elements' crystals and molecules, whose runs had their own cutoff and k-meshes, with no correction. The electrons' responses are plain r²SCAN's. The spectrum is of independent electrons on a finer mesh, with the empty bands raised by HSE06's shift. Tauc's line is fitted where α is 30,000 to 200,000 per cm, and no gap is given where it ends well below the cells' lowest transitions. The index is at 633 nm, from ε∞ in a finite field, with that spectrum's dispersion.", "check_against_measurements": {"summary": "Against measurements on dense films and bulk glasses of oxides and oxynitrides, this method's mean error, and its root-mean-square error in a change, were: density 1% low and 5% (45 cases); Young's modulus 18% low and 21% (29 cases); index 1% high and 3% (34 cases); dielectric constant κ 3% low and 37% (76 cases); Tauc gap 13% low and 23% (31 cases, and 1 with no value). Over amorphous materials of all sorts, they were 1% high and 2% for 50 bond lengths, and 1% high and 13% for 53 coordination numbers. No formation energy or thermal conductivity was compared.", "properties": {"density": {"bar": "met", "least_change_taken_as_resolved": "12%"}, "Young's modulus": {"bar": "missed, with an error in a change of 21% (23% among films), against a bar of 11% and 64% for predicting no change", "least_change_taken_as_resolved": "26%"}, "refractive index": {"bar": "missed, with an error in a change of 4.1% among films, against a bar of 3.5% and 19% for predicting no change", "least_change_taken_as_resolved": "7%"}, "dielectric constant κ": {"bar": "missed, with an error in a change of 37% (45% among films), against a bar of 15% and 90% for predicting no change", "least_change_taken_as_resolved": "57%"}, "Tauc gap": {"bar": "missed, with an error in a change of 23%, against a bar of 9% and 39% for predicting no change", "least_change_taken_as_resolved": "26%"}, "mean bond length": {"bar": "missed, with an error in a change of 2.7% among films, against a bar of 2% and 22% for predicting no change", "least_change_taken_as_resolved": "4%"}, "mean coordination number": {"bar": "missed, with an error in a change of 13% (15% among films), against a bar of 10% and 69% for predicting no change", "least_change_taken_as_resolved": "17%"}}}, "atoms_in_the_cell": {"Nb": 20, "O": 70, "Ti": 10}, "density_g_per_cm3": 4.205, "youngs_modulus_gpa": 81.028, "mean_coordination": 5.633, "mean_bond_length_angstrom": 1.959, "formation_energy_ev_per_atom": -2.964, "static_dielectric_constant": 24.823, "refractive_index": 2.239, "tauc_gap_ev": 4.163, "bulk_modulus_gpa": 69.055, "shear_modulus_gpa": 31.059, "electronic_dielectric_constant": 4.737, "hse06_gap_between_levels_at_gamma_ev": 4.269, "failures": [], "structure_from_the_learned_potential": {"cubic_cell_side_angstrom": 11.116, "positions_angstrom": {"Nb": [[4.052, 4.006, 1.622], [8.598, 0.047, 3.478], [2.734, 0.752, 0.101], [8.757, 9.583, 9.757], [7.011, 10.145, 7.18], [1.045, 8.554, 6.616], [7.366, 8.167, 4.427], [11.094, 4.924, 6.308], [10.755, 6.479, 9.189], [6.927, 6.839, 9.243], [5.185, 0.763, 9.143], [2.011, 6.462, 3.755], [0.641, 1.683, 3.187], [1.509, 6.54, 0.5], [10.862, 1.841, 10.723], [3.696, 5.458, 9.748], [6.878, 2.477, 5.362], [4.362, 8.606, 5.207], [0.548, 0.584, 6.603], [3.401, 8.833, 0.754]], "O": [[3.264, 4.206, 8.397], [0.575, 8.152, 8.564], [2.705, 4.974, 0.435], [7.72, 10.038, 5.279], [2.615, 7.52, 2.054], [5.676, 2.449, 8.763], [0.196, 10.018, 5.684], [0.019, 3.374, 2.816], [8.873, 10.232, 7.865], [1.275, 8.369, 0.085], [3.071, 9.879, 10.214], [10.39, 0.213, 3.06], [0.237, 1.627, 5.034], [8.222, 2.85, 8.968], [3.086, 2.433, 0.713], [6.846, 7.343, 11.11], [6.938, 3.917, 6.5], [7.12, 0.117, 9.263], [9.126, 7.584, 9.459], [4.921, 2.415, 2.408], [10.325, 1.333, 7.609], [5.483, 8.521, 3.732], [5.443, 0.048, 2.802], [4.969, 0.562, 0.02], [6.827, 2.604, 0.374], [9.414, 4.558, 5.611], [6.992, 3.599, 3.865], [1.306, 10.229, 7.83], [3.324, 1.366, 9.326], [7.461, 5.171, 9.966], [8.691, 7.29, 5.328], [1.583, 6.034, 9.605], [7.924, 9.656, 0.319], [7.369, 1.034, 6.904], [0.898, 2.81, 9.597], [8.072, 9.352, 2.961], [1.104, 5.142, 4.805], [0.993, 3.632, 7.09], [2.466, 1.473, 3.449], [5.622, 5.069, 1.907], [6.639, 6.086, 4.681], [3.514, 7.201, 10.792], [6.017, 8.543, 6.206], [7.006, 8.766, 8.679], [2.863, 8.403, 6.621], [4.892, 4.314, 10.619], [7.789, 0.842, 2.052], [0.68, 5.915, 2.191], [9.449, 0.777, 10.118], [10.067, 3.317, 0.413], [2.869, 10.582, 1.512], [0.763, 1.346, 1.171], [2.183, 1.42, 6.98], [8.773, 4.967, 2.279], [10.501, 9.628, 10.213], [8.39, 1.487, 4.658], [10.731, 5.971, 0.002], [5.175, 8.987, 1.119], [3.108, 4.677, 2.978], [5.176, 1.713, 5.118], [7.41, 7.142, 2.631], [1.106, 0.324, 10.176], [7.63, 6.321, 7.549], [3.74, 10.322, 4.77], [3.628, 6.911, 4.613], [10.201, 5.042, 8.295], [0.185, 6.735, 6.813], [5.111, 6.404, 8.869], [5.185, 10.743, 7.607], [1.154, 7.797, 4.659]], "Ti": [[6.034, 1.277, 1.453], [7.038, 5.26, 2.965], [1.197, 9.634, 9.641], [4.212, 0.782, 3.839], [6.765, 3.512, 9.976], [7.855, 5.545, 6.0], [2.164, 2.762, 8.263], [8.584, 1.254, 8.381], [6.944, 8.476, 1.348], [10.352, 4.665, 1.649]]}}, "structure_relaxed_by_dft": {"cubic_cell_side_angstrom": 11.093, "positions_angstrom": {"Nb": [[4.067, 3.992, 1.614], [8.61, 0.05, 3.502], [2.696, 0.75, 0.129], [8.708, 9.603, 9.748], [6.985, 10.127, 7.17], [1.032, 8.527, 6.579], [7.361, 8.158, 4.424], [11.065, 4.896, 6.275], [10.703, 6.466, 9.152], [6.927, 6.814, 9.228], [5.143, 0.764, 9.135], [2.027, 6.435, 3.743], [0.647, 1.682, 3.184], [1.495, 6.522, 0.491], [10.822, 1.829, 10.681], [3.682, 5.444, 9.72], [6.868, 2.472, 5.365], [4.363, 8.591, 5.201], [0.54, 0.591, 6.592], [3.393, 8.808, 0.747]], "O": [[3.272, 4.182, 8.375], [0.588, 8.114, 8.534], [2.72, 4.98, 0.442], [7.726, 10.04, 5.269], [2.617, 7.489, 2.052], [5.647, 2.445, 8.735], [0.187, 10.014, 5.656], [0.016, 3.368, 2.812], [8.862, 10.236, 7.853], [1.271, 8.355, 0.093], [3.06, 9.869, 10.191], [10.399, 0.205, 3.057], [0.235, 1.642, 5.033], [8.223, 2.862, 8.975], [3.085, 2.43, 0.719], [6.867, 7.364, 11.079], [6.915, 3.902, 6.523], [7.089, 0.125, 9.231], [9.089, 7.555, 9.432], [4.937, 2.383, 2.41], [10.312, 1.366, 7.622], [5.471, 8.49, 3.718], [5.454, 0.017, 2.794], [4.951, 0.536, 0.015], [6.815, 2.589, 0.374], [9.381, 4.538, 5.569], [6.959, 3.612, 3.872], [1.279, 10.21, 7.816], [3.294, 1.358, 9.314], [7.441, 5.159, 9.966], [8.695, 7.275, 5.289], [1.578, 6.001, 9.589], [7.881, 9.714, 0.33], [7.34, 1.05, 6.894], [0.899, 2.809, 9.588], [8.049, 9.35, 2.947], [1.116, 5.116, 4.797], [0.978, 3.604, 7.08], [2.473, 1.479, 3.434], [5.627, 5.069, 1.888], [6.611, 6.085, 4.689], [3.511, 7.2, 10.744], [6.021, 8.523, 6.198], [6.999, 8.767, 8.667], [2.847, 8.39, 6.605], [4.878, 4.3, 10.612], [7.798, 0.863, 2.08], [0.686, 5.889, 2.186], [9.405, 0.737, 10.086], [10.029, 3.297, 0.405], [2.839, 10.55, 1.529], [0.765, 1.365, 1.155], [2.193, 1.398, 6.954], [8.764, 4.965, 2.289], [10.467, 9.579, 10.185], [8.394, 1.521, 4.646], [10.701, 5.961, 11.092], [5.165, 8.972, 1.113], [3.125, 4.659, 2.977], [5.174, 1.694, 5.115], [7.405, 7.136, 2.627], [1.078, 0.318, 10.161], [7.622, 6.335, 7.519], [3.739, 10.301, 4.747], [3.629, 6.884, 4.63], [10.153, 5.026, 8.256], [0.174, 6.711, 6.781], [5.114, 6.376, 8.842], [5.166, 10.712, 7.585], [1.159, 7.777, 4.642]], "Ti": [[6.042, 1.241, 1.454], [7.029, 5.258, 2.965], [1.169, 9.606, 9.616], [4.22, 0.786, 3.822], [6.745, 3.491, 9.955], [7.822, 5.512, 5.986], [2.157, 2.75, 8.242], [8.567, 1.268, 8.353], [6.94, 8.485, 1.358], [10.334, 4.648, 1.639]]}}, "run_times": ["melt and quench on the learned potential PET-MAD-S 1.6 (with VASP's single points, to correct its pressure), 5 runs (100 to 103 atoms): 4,369 to 9,290 s each on 4 vCPUs (AMD EPYC, Intel Xeon).", "r²SCAN+rVV10 relaxation in VASP, 6 runs (100 to 103 atoms): 605 to 2,819 s each on 16 vCPUs (AMD EPYC, Intel Xeon).", "r²SCAN response to a field in VASP, 4 runs (100 to 103 atoms): 2,321 to 4,018 s each on 16 vCPUs (AMD EPYC, Intel Xeon).", "r²SCAN response to a field in VASP (again, by damped steps, as the Born charges had missed their sum rule), 2 runs (103 atoms): 5,253 to 7,002 s each on 16 vCPUs (AMD EPYC).", "r²SCAN+rVV10 force constants in VASP, 4 runs (100 to 103 atoms): 694 to 1,014 s each on 16 vCPUs (AMD EPYC, Intel Xeon).", "r²SCAN+rVV10 elastic constants in VASP, 6 runs (100 to 103 atoms): 1,095 to 3,212 s each on 16 vCPUs (AMD EPYC, Intel Xeon).", "HSE06 levels in VASP, 4 runs (100 to 103 atoms): 288 to 528 s each on 16 vCPUs (AMD EPYC, Intel Xeon).", "r²SCAN optical spectrum in VASP, 4 runs (100 to 103 atoms): 753 to 1,361 s each on 16 vCPUs (AMD EPYC, Intel Xeon).", "melt and quench on the learned potential PET-MAD-S 1.6 (103 atoms): 4,792 s on 4 vCPUs (Intel Xeon).", "r²SCAN response to a field in VASP (again, by damped steps, as the Born charges had missed their sum rule), with no result: 7,841 s on 16 vCPUs (AMD EPYC)."]}